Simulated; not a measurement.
{"formula": "Er2NiSn6", "space_group": "Cmmm", "property": "electric field gradients and quadrupole couplings", "method": {"name": "r²SCAN", "program": "our DFT code", "known_error": "In our tests on 74 crystals, 83 quadrupole couplings of various elements lay typically 10% from the measured ones, and within 25% four times in five, though small ones can be far off."}, "notes": ["The gradients are for atoms at rest. Vzz is the tensor's principal value of largest size. A coupling is the size of eQVzz/h, for the isotope's tabulated quadrupole moment Q (Stone, IAEA, INDC(NDS)-0833, 2021). A site's number counts its element's sites in the structure's order.", "Spin–orbit coupling is left out, which can move the gradients at and beside Sn. In our tests it moved some heavy elements' by next to nothing, and Bi's in Bi₂Se₃ by over half.", "The gradient at Ni is less sure than the known error says. In our repeats of gradients over 0.3 × 10²¹ V/m² that passed our other checks, our DFT code's and VASP's sizes differed by over a quarter at 17 of 48 sites of Ni and 12 of 44 of Ir, against 4% of all others.", "In our tests on five metals of lanthanides with 4f in the core, each relaxed in both codes, our DFT code's and VASP's gradients at atoms other than the lanthanide and Pt differed by up to a quarter, and small ones and their asymmetries by more.", "Any hyperfine field from the 4f moments of Er is left out.", "The remaining notes are on the crystal's structure and ground state.", "Er is calculated as trivalent, with its 4f electrons held in the core, so their moment and levels are left out. Its PAW file is pslibrary's, regenerated with an added f projector that was set by agreement with VASP.", "The ground state's values with spin–orbit coupling are our DFT code's without it, plus the changes that VASP finds in r²SCAN, since our DFT code can't add it with our PAW files that hold 4f electrons in the core."], "caution": "Some of these results are doubtful; see the notes after them.", "structure": {"cell": {"a": 4.311, "b": 22.658, "c": 4.369}, "sites": [["Er", "4i", 0, 0.1761, 0], ["Ni", "2c", 0.5, 0, 0.5], ["Sn", "4i", 0, 0.4312, 0], ["Sn", "4j", 0, 0.0696, 0.5], ["Sn", "4j", 0, 0.294, 0.5]], "relaxed_in": "r²SCAN", "starting_structure": "a calculated one from the Materials Project"}, "values": {"sites": {"Er": {"Vzz_1e21_V_per_m2": null}, "Ni": {"Vzz_1e21_V_per_m2": -2.31, "asymmetry": 0.03, "Vzz_axis": "along b", "isotope": "61Ni", "quadrupole_coupling_size_MHz": 9.04, "highest_NQR_line_MHz": 4.52}, "Sn1": {"Vzz_1e21_V_per_m2": -6.2, "asymmetry": 0.89}, "Sn2": {"Vzz_1e21_V_per_m2": 6.99, "asymmetry": 0.85}, "Sn3": {"Vzz_1e21_V_per_m2": -16.2, "asymmetry": 0.9}}}, "ground_state": {"method": "r²SCAN", "program": "our DFT code", "energy_above_hull_meV_per_atom": 0, "magnetic_order_without_4f_moments": "none"}, "notes_on_the_results": {"notes": ["In 10²¹ V/m², Vzz comes out as −1.29 (asymmetry 0.99) at Er. That isn't given as a value, since the 4f electrons are frozen as a round shell, which leaves out their own gradient.", "By Löwdin's projections, Ni's d orbitals hold 8.95 electrons, and dxy + dx²−y² − (dxz + dyz)/2 − dz² is −0.07, with z along the axis of Vzz. These counts move charge from anions to cations, so they compare only between sites with like neighbours, and to about 0.03 electron. A positive imbalance makes Vzz more positive, but uneven p orbitals, which aren't counted, often outweigh it.", "At Sn1, Sn2 and Sn3, a coarser mesh of k-points may change the gradient by up to a quarter, or by 0.04 × 10²¹ V/m² where it is small.", "Where the asymmetry is near 1, Vzz's sign and axis say little."]}, "run_times": {"this_property": ["Our DFT code, r²SCAN single point with electric field gradients, 2 runs (9 atoms): 19 s (880 k-points) and 37 s (1,980 k-points) on 16 vCPUs (AMD EPYC).", "Our DFT code, r²SCAN single point (9 atoms, 480 k-points): 48 s on 4 vCPUs (AMD EPYC).", "Together these used 18 vCPU-minutes."]}}